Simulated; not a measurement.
{"formula": "ScNiAu2", "space_group": "I-4m2", "property": "optical response and colour of a metal", "method": {"name": "r²SCAN", "program": "dft", "known_error": "In our tests on 21 metals, its reflectance near 633 nm missed the measured one by 4 percentage points in the median, but by 19 to 28 in copper, TiN and AuAl₂, and in an earlier test by 38 in VN."}, "notes": ["The spectrum is that of independent particles, without local fields or spin–orbit coupling. The free electrons' damping isn't calculated, but taken as 0.1 eV. The transitions between bands are smeared by 0.1 eV, and their lifetimes, which would smooth peaks and dips, are left out.", "A reflectance is a flat surface's at normal incidence, and the colour is that of its mirror reflection in daylight. They and ε are means over polarisations. The film is free-standing and has that mean ε, and the sunlight is AM1.5G. The sphere is far smaller than the wavelength, and a value for a range is a mean over photon energy.", "r²SCAN puts the filled d bands of Au too high, so any transitions from them begin too low, in a true metal by some tenths of an eV.", "The lowest plasmon is taken as the first energy at which ε₁ rises through zero with an ε₂ under 2, or under 5 if that zero is sharp. The strongest peak of energy loss can lie far higher. Over 8 eV ε₁ often grazes zero, so the plasmon can be many eV wide, and another zero could have counted. Its energy hasn't been tested against measurement."], "values": {"unscreened_plasma_energy_of_free_electrons_eV": 4.43, "least_unscreened_plasma_energy_over_polarisations_eV": 4.23, "polarisation_of_plasmon_and_onset": "along c", "lowest_plasmon_eV": 10.46, "interband_onset_eV": null, "reflectance_percent": {"450 nm": 51, "550 nm": 56, "633 nm": 57, "650 nm": 57}, "permittivity_at_633_nm": {"ε1": 4.7, "ε2": 28}, "interband_ε2": {"0.5 eV": 6.7, "0.75 eV": 8.0, "1 eV": 11, "1.25 eV": 22, "1.5 eV": 27, "2 eV": 27, "3 eV": 17, "5 eV": 6.7}, "colour_CIELAB": {"L*": 79, "a*": -1, "b*": 4, "C*": 4}, "sunlight_absorbed_by_an_opaque_piece_percent": 46, "daylight_through_a_10_nm_film_percent": 18, "width_of_hyperbolic_range_eV": 0.0, "absorption_of_a_small_sphere_in_water_um2_per_um3": {"400 to 700 nm": 12, "700 to 1350 nm": 3.6}, "mean_interband_ε2_from_800_to_2500_nm": 15}, "structure": {"cell": {"a": 3.942, "c": 8.232}, "sites": [["Sc", "2a", 0, 0, 0], ["Ni", "2c", 0, 0.5, 0.25], ["Au", "2b", 0, 0, 0.5], ["Au", "2d", 0, 0.5, 0.75]], "relaxed_in": "r²SCAN", "starting_structure": "a calculated one from the Alexandria database"}, "ground_state": {"method": "r²SCAN", "program": "dft", "energy_above_hull_meV_per_atom": 113, "magnetic_order": "none"}, "notes_on_the_results": {"notes": ["The free electrons' plasma energy is 4.43 eV (4.2 across c and 4.8 along c). The plasmon is given for light polarised along c, where the crystal conducts best. That polarisation's ε₁ first rises through zero at 0.88 eV, but with an ε₂ of 6.8 that is too damped to count as a plasmon. The lowest zero that is sharp, or has little loss, is the plasmon at 10.46 eV.", "Up to 8 eV, the mean ε₂ of the transitions between bands has a local peak of 30 at 1.8 eV. For light polarised along c, the ε₂ of the transitions between bands is already over 1 at 0.3 eV, the lowest energy that is looked at, so no onset is given. A clear window, in which it stays under 1 just above the plasmon, is looked for only where the plasmon lies under 5 eV.", "At 633 nm, depending on the polarisation, it reflects 59% across c and 51% along c, a contrast of 8 points.", "Between 0.5 and 5 eV, a small sphere of it in water absorbs with its most prominent peak at 0.85 eV, where its cross-section for each volume is 6.8 μm² per μm³ and ε is −3.0 + 7.1i for the polarisation that absorbs most. By 5 eV that cross-section has risen further, to 79. The sphere's plasmon needs ε₁ near −3.5 and a small ε₂.", "From 5.40 eV to 6.53 eV, ε₁ is negative for one polarisation and positive for another, and that is the widest of several such stretches. But to count as hyperbolic it has to be larger in size than ε₂ in both, and no such range is 0.05 eV wide. Within that stretch it comes nearest at 6.08 eV, where ε is 1.0 + 5.9i across c and −2.4 + 6.5i along c."]}, "run_times": {"this_property": ["r²SCAN single point with independent-particle optics (4 atoms, 972 k-points, 486-point k-mesh for the optics, 64 bands, k·p interpolation between the k-points): 59 s on 4 vCPUs (Intel Xeon)."]}}